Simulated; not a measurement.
{"formula": "Ba5IrAu2", "space_group": "C2/c", "property": "Mössbauer parameters", "of": {"nucleus": "197Au"}, "method": {"name": "r²SCAN", "program": "dft", "known_error": "Those of linear gold(I) were 11 to 38% too small, and those of square-planar gold(III) up to 1.9 mm/s off, most of all where the measured one is near zero."}, "notes": ["Spin–orbit coupling is left out, which can move the gradients at and beside Ir and Au. In our tests it moved some heavy elements' by next to nothing, and Bi's in Bi₂Se₃ by over half.", "The line was fitted to shifts from −1.47 to +2.45 mm/s, so one outside that range may be further off."], "values": {"sites": {"Au": {"isomer_shift_mm_per_s": null, "quadrupole_splitting_mm_per_s": -1.15, "Vzz_1e21_V_per_m2": -10.1, "asymmetry": 0.68, "Vzz_axis": "at 72° to its shortest bond (to Ba)"}}}, "structure": {"cell": {"a": 19.15, "b": 7.773, "c": 8.554, "beta": 96.86}, "sites": [["Ba", "4e", 0, 0.0694, 0.25], ["Ba", "8f", 0.102, 0.3882, 0.9209], ["Ba", "8f", 0.2126, 0.0686, 0.3029], ["Ir", "4c", 0.25, 0.25, 0], ["Au", "8f", 0.0958, 0.2088, 0.568]], "relaxed_in": "r²SCAN", "starting_structure": "a calculated one from the Alexandria database"}, "ground_state": {"method": "r²SCAN", "program": "dft", "energy_above_hull_meV_per_atom": null, "magnetic_order": "none"}, "notes_on_the_results": {"notes": ["The parameters are for atoms at rest. Velocities are for the γ ray of 77.3 keV. The splitting has the sign of eQVzz, for the ground level's tabulated quadrupole moment Q of +547 mb (Stone, IAEA, INDC(NDS)-0833, 2021).", "At Au the isomer shift comes out as +7.50 mm/s.", "By Löwdin's projections in the DFT code, Au's d orbitals hold 9.72 electrons, and dxy + dx²−y² − (dxz + dyz)/2 − dz² is −0.02, with z along the axis of Vzz. These counts move charge from anions to cations, so they compare only between sites with like neighbours, and to about 0.03 electron. A positive imbalance makes Vzz more positive, but uneven p orbitals, which aren't counted, often outweigh it.", "The isomer shift is against a source in Pt, from the density at the nucleus by a straight line that is fitted to the measured shifts of 12 sites. It misses those by nearly a fifth of their range, so the shift isn't given as a value.", "The remaining notes are on the crystal's structure and ground state.", "We don't give the energy above the hull, which is in doubt."]}, "run_times": {"this_property": ["r²SCAN single point with electric field gradients (16 atoms, 360 k-points): 89 s on 16 vCPUs (Intel Xeon).", "r²SCAN single point with electric field gradients on a coarser k-mesh as a check (16 atoms, 162 k-points): 3.0 min on 4 vCPUs (Intel Xeon).", "r²SCAN single point (16 atoms, 162 k-points): 53 s on 16 vCPUs (Intel Xeon).", "Together these used 50 vCPU-minutes."]}}